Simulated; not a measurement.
{"formula": "SrPd2InSi", "space_group": "P4/nmm", "property": "relaxed structure and formation energy", "method": {"name": "r²SCAN", "program": "dft", "known_error": "On alloys and other crystals with few anions or none in our tests, it missed measured formation enthalpies by 0.05 eV per atom and volumes by 1.5% on average. Its competing phases and elements may have used one too. Put on one zero, their energies agreed within 0.13 meV per atom in nine of ten, but about one magnetic run in fifty ended in another state."}, "notes": ["A learned potential took the relaxation's first steps, and DFT finished it. No distortion of lower symmetry was looked for, except any that an order of spins or orbitals brings, so the crystal may be unstable against one.", "The hull is built from a list of measured and predicted phases of these elements, in the same method. Most of those were relaxed by a learned potential and then loosely by DFT, which in a few left the potential's cell as it was.", "In our tests the cohesive energies of 22 transition metals missed by 0.4 eV per atom on average, and a compound carries its elements' errors in proportion.", "The states at the Fermi level are averaged over about 0.1 eV.", "A label such as Pd1 counts that element's sites, in the structure's order.", "Our list of phases has no other structure of this formula, so none was compared."], "values": {"formation_energy_eV_per_atom": -0.762, "energy_above_hull_meV_per_atom": 0, "cohesive_energy_eV_per_atom": 4.17, "band_gap_eV": 0.0, "states_at_fermi_level_per_eV_per_atom": 0.55, "unenhanced_sommerfeld_coefficient_mJ_per_K2_per_mol_of_atoms": 1.29, "density_g_per_cm3": 7.14, "volume_Å3_per_atom": 20.61, "magnetic_order": "none", "dimensions_of_bonding": 3, "is_polar": false, "nearest_neighbours_Å": {"Pd–Si": 2.41, "Pd–In": 2.82, "Sr–Pd": 3.29}, "neighbours": {"Sr": "8 Pd (4 at 3.29 and 4 at 3.33 Å), 4 Si at 3.39 Å and 4 In at 3.59 Å [1 more Si at 3.65 Å]", "Pd1": "4 Si at 2.48 Å, 4 Pd at 3.11 Å and 4 Sr at 3.33 Å", "Pd2": "1 Si at 2.41 Å, 4 In at 2.82 Å and 4 Sr at 3.29 Å", "In": "4 Pd at 2.82 Å, 4 In at 3.11 Å and 4 Sr at 3.59 Å [distorted cuboctahedron]", "Si": "5 Pd (1 at 2.41 and 4 at 2.48 Å) and 4 Sr at 3.39 Å [1 more Sr at 3.65 Å]"}, "shortest_distances_of_other_pairs_Å": {"Si–Si": 3.87}, "lowest_mixture_of_other_formulas": [{"formula": "SrPd3Si2", "space_group": "Imm2", "share_of_atoms": 0.6, "formation_energy_eV_per_atom": -0.782, "structure_is_by_analogy": true}, {"formula": "SrPdIn2", "space_group": "Cmcm", "share_of_atoms": 0.4, "formation_energy_eV_per_atom": -0.697, "structure_is_from": "the Materials Project"}], "energy_above_that_mixture_meV_per_atom": -14}, "structure": {"origin_choice": 2, "cell": {"a": 4.398, "c": 10.656}, "sites": [["Sr", "2c", 0.25, 0.25, 0.2342], ["Pd", "2a", 0.75, 0.25, 0], ["Pd", "2c", 0.25, 0.25, 0.6659], ["In", "2b", 0.75, 0.25, 0.5], ["Si", "2c", 0.25, 0.25, 0.892]], "relaxed_in": "r²SCAN", "before_relaxation": {"source": "a guess, made by putting other elements into another crystal's structure, and relaxing or resizing it with learned potentials", "space_group": "P4/nmm", "origin_choice": 2, "cell": {"a": 4.418, "c": 10.571}, "sites": [["Sr", "2c", 0.25, 0.25, 0.2331], ["Pd", "2a", 0.75, 0.25, 0], ["Pd", "2c", 0.25, 0.25, 0.6652], ["In", "2b", 0.75, 0.25, 0.5], ["Si", "2c", 0.25, 0.25, 0.8922]]}}, "notes_on_the_results": {"notes": ["The formation energy is relative to fcc Sr (ferromagnetic in r²SCAN, unlike the real metal; the moments lower it by about 8 meV per atom), fcc Pd (ferromagnetic in r²SCAN, unlike the real metal; the moments lower it by about 10 meV per atom), tetragonal In and diamond Si.", "The relaxed crystal is itself among the listed phases, one built by analogy with a form of SrPd₂InSn.", "No lower state came from starting with parallel or opposed spins."]}, "run_times": {"relaxation_and_ground_state": ["The learned potential PET-MAD, first guess at the structure, which DFT may not use (10 atoms): 13 s on 4 vCPUs (AMD EPYC).", "r²SCAN single point, 9 runs (10 atoms): from 12 s (196 k-points, light settings) to 34 s (192 k-points, spin-polarised, light settings) on 4 vCPUs (AMD EPYC), summing to 3.1 min.", "r²SCAN single point, 3 runs (20 atoms, spin-polarised, light settings): from 13 s (98 k-points) to 20 s (96 k-points) on 16 vCPUs (AMD EPYC), summing to 49 s.", "r²SCAN relaxation (10 atoms, 196 k-points, 5 steps): 11 s on 16 vCPUs (AMD EPYC).", "r²SCAN single point with band energies (10 atoms, 256 k-points, bands at 121 k-points): 11 s on 16 vCPUs (AMD EPYC).", "Together these used 32 vCPU-minutes."]}}